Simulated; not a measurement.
{"material": "amorphous SiO₂/largely crystalline HfO₂ with an oxide layer of 75% Mg and 25% Li", "family": "dipole layers between amorphous silica and largely crystalline hafnia", "design": {"dopant": "Mg", "codopant": "Li", "share": 25}, "added_cations_1e14_per_cm2": {"Li": 1.81, "Mg": 5.44}, "method": "Learned potentials made this structure. NEP89 quenched the two films, and PET-MAD relaxed them, and then, with every mass set to 25 u, melted the middle of the stack at 5000 K, held it at 3200 K for 4.5 ps, cooled it to 1400 K in 9 ps and then to 100 K, and relaxed it. r²SCAN at 500 eV (PAW, Γ point, dipole correction) then relaxed it for up to 12 steps, towards 0.12 eV/Å. Atoms tagged 0 stayed where the potentials put them, and those tagged 2 moved as one body. The undoped stacks' and crystalline oxides' values were calculated beforehand in the DFT code, with the same PAW files. A threshold shift is the vacuum step of a blank, which is the same stack with a layer of HfO₂, less this stack's.", "check_against_measurements": "This method missed its check: for six elements, differences between mean shifts were 0.32 V off, where 0.25 was allowed and predicting no change gives 0.44. That supports a large change's direction, and not its size. The other quantities are unchecked. No measured shift was compared for Li.", "limits": "There is no silicon channel, gate metal or fixed charge, and the layer was put at the interface by hand. The potentials have no explicit long-range electrostatics. PET-MAD's energies favour large dipoles more than r²SCAN's do, so it probably exaggerates differences between layers. The slab's free faces can set its gap. The melt's height is fixed by an assumed volume for each oxide, which the added thickness mostly repeats.", "note": "This is one small glass. Its step scatters from glass to glass by 0.6 to 1.2 V, depending on the layer, so only the mean of many is a prediction. A state's shares are as the DFT code divides it among the atoms, and another division would give other shares.", "zero_of_the_shifts": "The blank only adds HfO₂ to HfO₂, which should shift nothing, yet its vacuum step lies 0.26 ± 0.05 V from that of the stack with no layer, for an unknown cause. So the zero of these shifts is unsure by about that much, and those from the blank were mostly more negative than the measured ones.", "threshold_shift_of_all_cells_V": {"mean": -0.521, "standard_error": 0.086, "cells": 126, "mean_from_the_stack_with_no_layer": -0.262}, "r2SCAN": {"vacuum_step_hafnia_less_silica_eV": -1.557, "slab_gap_eV": 4.032, "highest_filled_state_shares": {"O": 0.94, "Si": 0.01, "Hf": 0.04, "Mg": 0.02, "Li": 0.0}, "lowest_empty_state_shares": {"O": 0.41, "Si": 0.0, "Hf": 0.58, "Mg": 0.0, "Li": 0.0}, "threshold_shift_V": 0.161, "largest_force_left_eV_per_angstrom": 0.053, "dopants": {"Li": {"effective_coordination_number": 2.52, "oxygen_bond_angstrom": 1.946, "share_of_its_oxygens_on_Si": 0.2, "share_of_its_oxygens_on_Hf": 0.8}, "Mg": {"effective_coordination_number": 4.62, "oxygen_bond_angstrom": 2.028, "share_of_its_oxygens_on_Si": 0.41, "share_of_its_oxygens_on_Hf": 0.68}}, "Si_O_Si_bridges": 43, "oxygens_on_one_Si": 11, "O_O_bonds": 0}, "structure_from_the_learned_potentials": {"cell_angstrom": [10.5, 10.5, 28.0], "elements": "O O Si O Si O O O O O Si Si O O O O O O O Si O O Si O O O O O Si O O O O Si O Si O Si O O Si O O O Si O O O Si O Si Si Si Si Si O O O O O O O O O Si Si Si Si O Si O Si O O O Hf O O O O O O O Hf Hf O O O O O Hf Hf O O O O O O Hf Hf O O Hf O Hf O O Hf Hf O Hf Hf O O Hf O Hf O O Hf O O O O O O Hf O Hf O O Hf O O O Hf O Hf Hf O O Hf Hf O Mg Li O Li O O O Mg O O O Mg Mg Mg Mg", "tags": "111011001000011111000100110010101011101010011011010000000011000001111111212212121112222111212211112111111221122112221222212122221122111211222112111111111111111", "positions_angstrom": [[0.727, 2.934, 12.235], [9.134, 3.979, 11.794], [1.878, 0.691, 9.498], [2.556, 7.418, 8.719], [8.766, 3.53, 16.196], [1.269, 1.915, 14.677], [2.048, 0.667, 7.892], [3.734, 3.728, 5.958], [1.492, 9.626, 9.843], [0.396, 8.59, 7.675], [4.088, 7.032, 8.369], [5.14, 9.681, 6.84], [4.251, 5.845, 7.281], [7.259, 3.52, 15.622], [2.853, 1.329, 12.856], [6.56, 4.696, 12.321], [0.143, 7.325, 9.891], [0.248, 6.007, 12.202], [7.866, 5.01, 7.57], [4.957, 4.532, 6.643], [5.914, 10.472, 8.041], [8.352, 10.414, 9.12], [1.022, 4.642, 8.532], [4.654, 8.32, 7.579], [4.895, 2.593, 11.888], [6.326, 9.037, 10.241], [7.579, 8.41, 7.87], [7.849, 2.363, 8.309], [1.245, 1.636, 13.068], [9.134, 9.117, 5.798], [9.928, 3.95, 15.19], [1.551, 3.405, 7.62], [7.183, 4.223, 9.936], [1.189, 8.236, 9.023], [7.316, 9.862, 12.505], [9.846, 6.953, 11.266], [2.76, 7.171, 11.654], [7.139, 3.821, 8.389], [2.187, 5.135, 9.642], [9.204, 5.132, 5.426], [10.294, 2.937, 10.766], [6.347, 9.361, 5.764], [3.873, 10.435, 6.167], [10.366, 4.08, 9.552], [6.307, 10.246, 11.346], [7.524, 7.031, 5.683], [3.902, 4.866, 11.653], [0.903, 1.825, 10.039], [2.306, 0.413, 6.308], [3.316, 1.051, 10.219], [7.704, 5.474, 6.021], [7.001, 9.549, 8.865], [0.225, 5.644, 5.814], [2.143, 3.384, 6.079], [7.676, 8.526, 6.245], [5.615, 3.677, 7.86], [6.231, 4.824, 5.614], [2.024, 1.841, 5.575], [4.551, 6.502, 9.813], [9.085, 1.835, 10.693], [0.423, 7.21, 5.358], [0.58, 5.734, 7.408], [1.295, 9.807, 5.643], [1.266, 4.502, 5.25], [0.193, 8.676, 6.083], [3.22, 5.946, 10.682], [7.827, 4.803, 11.296], [7.995, 1.405, 9.628], [8.346, 6.351, 11.067], [5.036, 4.11, 12.5], [4.679, 4.31, 14.061], [3.991, 1.296, 11.651], [9.207, 6.857, 20.916], [3.279, 2.74, 16.416], [7.458, 9.61, 22.689], [5.71, 8.321, 22.31], [3.879, 1.192, 18.977], [2.212, 4.338, 20.726], [0.399, 0.91, 19.112], [3.962, 1.927, 22.748], [1.956, 5.583, 17.134], [5.953, 1.603, 16.971], [3.79, 5.935, 19.109], [9.214, 3.079, 22.314], [0.459, 0.494, 21.215], [5.716, 4.329, 20.729], [0.463, 1.928, 22.743], [7.6, 1.58, 19.151], [1.056, 2.837, 17.732], [8.616, 1.165, 14.196], [9.208, 8.322, 22.308], [9.17, 9.955, 13.155], [3.955, 9.612, 22.684], [7.459, 7.17, 22.736], [5.648, 3.97, 17.971], [4.822, 10.414, 11.987], [6.383, 9.699, 15.452], [3.469, 0.088, 16.266], [7.459, 5.738, 21.209], [5.159, 3.555, 15.879], [4.646, 5.547, 16.341], [9.039, 4.26, 17.673], [5.711, 2.178, 18.784], [9.0, 1.94, 16.771], [2.892, 6.285, 15.406], [3.957, 7.172, 22.735], [3.959, 4.367, 22.681], [2.067, 7.072, 18.574], [9.515, 2.26, 18.77], [0.455, 9.613, 22.68], [3.958, 5.741, 21.209], [6.899, 1.081, 15.262], [7.427, 6.078, 19.012], [7.464, 1.925, 22.75], [3.96, 0.494, 21.222], [0.461, 4.368, 22.677], [4.597, 8.936, 16.092], [5.713, 9.58, 20.731], [2.21, 6.86, 20.912], [5.714, 3.076, 22.316], [2.212, 1.608, 20.927], [6.637, 1.12, 10.522], [5.709, 6.854, 20.919], [1.314, 7.632, 14.861], [2.207, 9.584, 20.726], [9.212, 4.333, 20.726], [2.212, 3.079, 22.312], [5.713, 1.604, 20.934], [2.252, 1.113, 17.657], [5.291, 1.84, 14.516], [9.21, 1.608, 20.93], [7.461, 0.491, 21.222], [0.864, 10.395, 16.692], [2.933, 7.993, 17.084], [4.068, 7.826, 14.552], [2.208, 8.324, 22.305], [0.426, 0.313, 12.759], [5.539, 6.048, 18.132], [0.459, 5.743, 21.204], [7.464, 4.366, 22.684], [9.204, 9.583, 20.729], [9.282, 6.263, 18.304], [0.237, 8.502, 16.265], [0.46, 7.172, 22.731], [10.163, 0.944, 15.495], [7.486, 8.303, 16.241], [1.883, 4.951, 14.428], [4.178, 8.03, 12.622], [5.791, 7.835, 17.315], [9.452, 9.411, 15.05], [0.565, 5.59, 19.162], [1.389, 3.679, 15.862], [0.296, 7.928, 18.271], [9.901, 8.317, 12.192], [9.044, 7.214, 16.625], [1.29, 7.468, 12.898], [3.394, 1.432, 14.837], [1.99, 4.241, 18.699], [0.088, 4.51, 13.367]]}, "structure_after_r2SCAN": {"cell_angstrom": [10.5, 10.5, 28.0], "elements": "O O Si O Si O O O O O Si Si O O O O O O O Si O O Si O O O O O Si O O O O Si O Si O Si O O Si O O O Si O O O Si O Si Si Si Si Si O O O O O O O O O Si Si Si Si O Si O Si O O O Hf O O O O O O O Hf Hf O O O O O Hf Hf O O O O O O Hf Hf O O Hf O Hf O O Hf Hf O Hf Hf O O Hf O Hf O O Hf O O O O O O Hf O Hf O O Hf O O O Hf O Hf Hf O O Hf Hf O Mg Li O Li O O O Mg O O O Mg Mg Mg Mg", "tags": "111011001000011111000100110010101011101010011011010000000011000001111111212212121112222111212211112111111221122112221222212122221122111211222112111111111111111", "positions_angstrom": [[0.742, 2.904, 12.207], [9.143, 3.964, 11.782], [1.874, 0.684, 9.488], [2.556, 7.418, 8.719], [8.915, 3.38, 16.098], [1.366, 1.824, 14.639], [2.048, 0.667, 7.892], [3.734, 3.728, 5.958], [1.499, 9.62, 9.845], [0.396, 8.59, 7.675], [4.088, 7.032, 8.369], [5.14, 9.681, 6.84], [4.251, 5.845, 7.281], [7.413, 3.387, 15.512], [2.913, 1.367, 12.789], [6.562, 4.72, 12.314], [0.151, 7.288, 9.854], [0.258, 6.021, 12.184], [7.866, 5.01, 7.57], [4.957, 4.532, 6.643], [5.914, 10.472, 8.041], [8.355, 10.416, 9.112], [1.022, 4.642, 8.532], [4.654, 8.32, 7.579], [4.914, 2.642, 11.796], [6.381, 9.052, 10.276], [7.579, 8.41, 7.87], [7.849, 2.363, 8.309], [1.307, 1.617, 13.024], [9.134, 9.117, 5.798], [10.052, 3.882, 15.106], [1.551, 3.405, 7.62], [7.185, 4.208, 9.937], [1.189, 8.236, 9.023], [7.326, 10.019, 12.55], [9.848, 6.927, 11.221], [2.762, 7.206, 11.588], [7.139, 3.821, 8.389], [2.195, 5.124, 9.63], [9.204, 5.132, 5.426], [10.293, 2.922, 10.756], [6.347, 9.361, 5.764], [3.873, 10.435, 6.167], [10.368, 4.074, 9.55], [6.332, 10.292, 11.345], [7.524, 7.031, 5.683], [3.889, 4.909, 11.664], [0.879, 1.803, 10.012], [2.306, 0.413, 6.308], [3.322, 1.08, 10.164], [7.704, 5.474, 6.021], [7.001, 9.549, 8.865], [0.225, 5.644, 5.814], [2.143, 3.384, 6.079], [7.676, 8.526, 6.245], [5.615, 3.677, 7.86], [6.231, 4.824, 5.614], [2.024, 1.841, 5.575], [4.564, 6.498, 9.803], [9.079, 1.814, 10.71], [0.423, 7.21, 5.358], [0.58, 5.734, 7.408], [1.295, 9.807, 5.643], [1.266, 4.502, 5.25], [0.193, 8.676, 6.083], [3.216, 5.957, 10.652], [7.834, 4.788, 11.291], [8.005, 1.408, 9.617], [8.349, 6.331, 11.04], [5.037, 4.132, 12.465], [4.665, 4.309, 14.034], [4.022, 1.335, 11.576], [9.42, 6.53, 20.723], [3.45, 2.627, 16.351], [7.67, 9.282, 22.497], [5.923, 7.993, 22.117], [4.088, 0.975, 18.814], [2.425, 4.01, 20.534], [0.614, 0.712, 18.948], [4.174, 1.6, 22.556], [2.174, 5.412, 16.914], [6.145, 1.454, 16.81], [3.962, 5.633, 18.931], [9.427, 2.751, 22.122], [0.672, 0.166, 21.023], [5.928, 4.001, 20.537], [0.676, 1.6, 22.55], [7.806, 1.418, 19.003], [1.223, 2.682, 17.627], [8.793, 1.126, 14.16], [9.421, 7.994, 22.116], [9.26, 9.97, 13.045], [4.168, 9.284, 22.491], [7.672, 6.842, 22.544], [5.834, 3.807, 17.848], [4.832, 10.448, 11.939], [6.541, 9.565, 15.32], [3.634, -0.055, 16.108], [7.672, 5.411, 21.017], [5.328, 3.438, 15.8], [4.872, 5.429, 16.238], [9.203, 4.105, 17.569], [5.921, 1.998, 18.639], [9.203, 1.815, 16.683], [3.135, 6.061, 15.168], [4.169, 6.844, 22.543], [4.172, 4.039, 22.489], [2.277, 6.856, 18.403], [9.739, 2.125, 18.66], [0.668, 9.285, 22.488], [4.171, 5.413, 21.017], [6.991, 0.948, 15.06], [7.635, 5.872, 18.866], [7.676, 1.598, 22.558], [4.173, 0.166, 21.029], [0.674, 4.04, 22.485], [4.76, 8.776, 15.962], [5.926, 9.252, 20.539], [2.423, 6.532, 20.719], [5.927, 2.748, 22.124], [2.425, 1.28, 20.735], [6.632, 1.142, 10.484], [5.922, 6.526, 20.727], [1.528, 7.491, 14.776], [2.42, 9.256, 20.533], [9.425, 4.005, 20.534], [2.425, 2.752, 22.119], [5.925, 1.277, 20.742], [2.418, 0.943, 17.536], [5.398, 1.805, 14.366], [9.423, 1.28, 20.738], [7.674, 0.163, 21.03], [1.048, 10.207, 16.571], [3.21, 7.83, 17.018], [4.263, 7.682, 14.4], [2.421, 7.996, 22.113], [0.54, 0.271, 12.663], [5.74, 5.913, 18.008], [0.671, 5.415, 21.012], [7.677, 4.038, 22.492], [9.416, 9.255, 20.537], [9.492, 6.093, 18.163], [0.389, 8.342, 16.124], [0.673, 6.844, 22.539], [10.322, 0.775, 15.439], [7.611, 8.124, 16.115], [1.975, 4.81, 14.263], [4.268, 7.973, 12.497], [5.997, 7.694, 17.192], [9.652, 9.3, 14.877], [0.787, 5.347, 18.971], [1.487, 3.602, 15.766], [0.511, 7.716, 18.109], [9.878, 8.318, 12.09], [9.202, 7.061, 16.5], [1.313, 7.499, 12.83], [3.52, 1.346, 14.746], [2.322, 4.051, 18.473], [0.161, 4.498, 13.321]]}, "run_times": ["melt and quench of 2 cells with the learned potential PET-MAD, 64 runs (159 atoms): 2,486 to 4,878 s each on 4 vCPUs (AMD EPYC, Intel Xeon).", "r²SCAN relaxation, 127 runs (159 atoms): 87 to 1,360 s each on 16 vCPUs (AMD EPYC, Intel Xeon).", "HSE06 single point, 4 runs (159 atoms): 569 to 758 s each on 16 vCPUs (Intel Xeon)."]}